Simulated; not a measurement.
{"formula": "GaTeF", "space_group": "Pm", "property": "Bader charges", "method": {"name": "r²SCAN+rVV10, with Bader's analysis of the density", "program": "our DFT code", "known_error": "In our tests on over 100 crystals, our DFT code's and VASP's mean charges of an element differed by 0.01 e in the median, and by about 0.3 e at most, in perchlorates, where our DFT code's match a calculation with all the electrons."}, "notes": ["A Bader charge is not an oxidation state: in a salt it's usually smaller, and in an alloy it also counts how the atoms share the space.", "Our own script averages the atoms' charges, and gives any maximum of the density on a bond between two like atoms of a non-metal or metalloid to those atoms.", "The values leave out spin–orbit coupling.", "The remaining notes are on the crystal's structure and ground state.", "The gap in r²SCAN+rVV10 is typically 20 to 30% too narrow, by our tests.", "With spin–orbit coupling a gap in r²SCAN+rVV10 is usually too narrow, so it needn't be nearer the real one than the gap without."], "caution": "The crystal's structure or ground state is in some doubt; see the notes after the results.", "values": {"mean_charges_e": {"Ga": 1.08, "Te": -0.31, "F": -0.77}, "mean_basin_volumes_Å3": {"Ga": 15.4, "Te": 36.3, "F": 16.5}}, "structure": {"cell": {"a": 5.238, "b": 4.129, "c": 6.545, "beta": 105.33}, "sites": [["Ga", "1a", 0, 0, 0], ["Ga", "1b", 0.1374, 0.5, 0.5249], ["Te", "1a", 0.8468, 0, 0.3501], ["Te", "1b", 0.2873, 0.5, 0.9383], ["F", "1a", 0.6996, 0, 0.7894], ["F", "1b", 0.4294, 0.5, 0.433]], "relaxed_in": "r²SCAN+rVV10", "starting_structure": "a calculated one from the Alexandria database"}, "ground_state": {"method": "r²SCAN+rVV10", "program": "our DFT code", "energy_above_hull_meV_per_atom": 112, "magnetic_order": "none"}, "notes_on_the_results": {"notes": ["The remaining notes are on the crystal's structure and ground state.", "The crystal's relaxation moved far from the starting structure."]}, "run_times": {"this_property": ["Our DFT code, r²SCAN+rVV10 single point with Bader charges (6 atoms, 280 k-points): 25 s on 4 vCPUs (AMD EPYC)."]}}